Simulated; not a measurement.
{"material": "amorphous Hf₄₈Y₂₆Al₂₀Zr₆ oxide", "nominal_atomic_percent": {"Al": 7.22, "Hf": 17.33, "O": 63.9, "Y": 9.39, "Zr": 2.17}, "how_its_cells_were_made": "The learned potential PET-MAD-S 1.6 cooled 6 melts of about 98 atoms (starting temperature 4200 to 4500 K) at 93 to 99 K/ps, with its pressure corrected to DFT's, to 45% of their starting temperature, and then to 300 K in a few ps. VASP, in r²SCAN+rVV10 without spin, then relaxed each glass's atoms and volume at 0 K. Springs kept the hot anions from pairing. So fast a quench leaves more disorder than a real glass has, and the composition may really crystallise or unmix.", "cell": "Number 4 of 6. One cell's values scatter about the glass's.", "atoms_in_the_cell": {"Al": 8, "Hf": 17, "O": 65, "Y": 10, "Zr": 2}, "structure": {"method": "A learned potential's quench, last relaxed in r²SCAN+rVV10 by our DFT code.", "cubic_cell_side_angstrom": 10.826, "positions_angstrom": {"Al": [[7.11, 1.03, 9.28], [1.65, 5.77, 7.17], [6.06, 3.87, 5.3], [9.74, 2.06, 4.71], [1.36, 7.31, 2.86], [0.96, 8.09, 5.71], [2.32, 3.55, 5.7], [0.92, 10.56, 3.9]], "Hf": [[9.22, 8.39, 4.48], [9.17, 6.92, 0.75], [9.34, 9.88, 7.4], [6.34, 4.23, 8.28], [6.47, 7.04, 5.85], [3.75, 10.35, 9.49], [7.03, 0.03, 4.42], [0.6, 3.88, 2.59], [6.1, 3.44, 2.37], [5.54, 5.97, 0.28], [5.97, 0.54, 1.43], [4.75, 1.51, 7.08], [9.15, 6.58, 7.9], [3.47, 9.05, 2.11], [8.6, 5.26, 3.54], [0.89, 2.03, 0.03], [1.95, 5.88, 10.74]], "O": [[10.46, 3.03, 9.55], [8.82, 10.21, 5.49], [2.21, 5.73, 8.79], [4.96, 9.6, 3.42], [2.01, 7.49, 6.89], [7.3, 2.16, 1.25], [5.95, 6.32, 4.0], [6.3, 2.7, 6.58], [0.27, 7.31, 4.23], [1.42, 9.78, 5.45], [2.8, 7.8, 3.85], [1.1, 3.11, 6.92], [3.25, 2.02, 5.74], [8.56, 1.25, 3.74], [9.48, 8.41, 8.89], [1.62, 8.42, 1.53], [7.39, 4.95, 1.7], [9.98, 5.28, 1.89], [10.16, 2.66, 1.34], [7.0, 7.41, 0.51], [8.72, 5.84, 9.87], [5.88, 5.19, 6.45], [2.21, 3.88, 10.73], [5.14, 9.02, 9.06], [4.59, 7.37, 1.87], [2.08, 3.71, 3.97], [4.64, 4.72, 1.7], [4.77, 7.9, 6.36], [0.16, 0.25, 0.32], [5.31, 1.09, 9.11], [4.38, 3.32, 8.27], [4.37, 10.24, 0.7], [4.78, 3.68, 4.1], [1.77, 5.7, 2.18], [2.67, 1.35, 9.94], [2.8, 5.16, 6.0], [7.32, 3.83, 4.09], [7.3, 10.16, 2.47], [7.55, 7.72, 7.46], [8.52, 6.41, 5.22], [7.72, 10.62, 8.23], [10.03, 3.77, 4.09], [0.53, 1.31, 4.55], [7.26, 0.0, 10.73], [8.62, 7.28, 2.79], [5.85, 4.0, 10.37], [10.74, 5.46, 7.27], [2.46, 8.9, 9.51], [9.52, 2.0, 6.45], [0.11, 10.67, 8.18], [5.79, 1.39, 3.32], [2.55, 10.65, 3.23], [1.74, 2.32, 1.87], [5.53, 0.14, 5.82], [3.32, 10.82, 7.46], [0.22, 6.87, 10.68], [8.28, 4.73, 7.57], [9.31, 8.89, 0.65], [7.73, 2.66, 9.09], [10.33, 9.76, 3.26], [10.13, 8.17, 6.39], [7.15, 8.69, 4.68], [5.78, 6.1, 9.01], [3.74, 6.6, 10.55], [4.61, 2.12, 1.25]], "Y": [[1.34, 0.89, 6.76], [3.83, 5.7, 3.57], [3.82, 9.49, 5.35], [3.35, 1.94, 3.28], [6.47, 8.03, 2.66], [3.88, 7.3, 8.38], [8.59, 3.66, 0.13], [7.22, 8.77, 9.56], [9.22, 0.2, 1.68], [0.38, 9.11, 10.22]], "Zr": [[3.98, 2.97, 10.25], [9.95, 3.48, 7.67]]}}, "density": {"method": "The volume that VASP's r²SCAN+rVV10 gave after the learned potential's quench.", "known_error": "It was 4% from the measured density (root mean square) in 45 oxide glasses and dense films.", "g_per_cm3": 7.02}, "thermal_conductivity": {"method": "Calculated by the harmonic theory of Allen and Feldman, in r²SCAN+rVV10 without spin, by our plane-wave PAW DFT code. That relaxed the cell's atoms again at its volume, to 0.003 eV/Å, and found its force constants by perturbation theory, at 500 eV and Γ. They were interpolated to 4×4×4 wavevectors, with the long-ranged forces of the Born charges. A mode's diffusivity sums its couplings to the others by the heat flux, and we gave that sum's delta function a Gaussian's standard deviation of 1.1 meV, which is four spacings of the lower half of the modes. The modes have Bose–Einstein statistics, and the structure is frozen at every temperature. Anharmonicity, the long free paths of sound waves, any electrons' heat and a film's interfaces are left out.", "known_error": "It usually reads low, and it failed its check on films. For about 55 bulk oxide glasses at room temperature, it gave a median 0.8 of the measured value, and 0.65 to 1.1 for eight in ten. About a quarter of those were measured as diffusivities, which we multiplied by our own heat capacities. For 19 oxide and nitride films the median was 0.8 too, but that range was 0.5 to 1.6, and it predicted the changes between one laboratory's films no better than assuming none. In–Zn and In–Ga–Zn oxides read 0.45 to 0.75, and no oxide of Hf or Zr could be checked. Other temperatures are nearly unchecked, and the cold values can be much lower still, as Si₃N₄'s was at 100 K.", "at_300_k_w_per_m_k": 0.852, "along_x_y_and_z_at_300_k_w_per_m_k": [0.848, 0.86, 0.847], "by_temperature_w_per_m_k": {"100 K": 0.408, "150 K": 0.575, "200 K": 0.699, "250 K": 0.788, "300 K": 0.852, "400 K": 0.931, "500 K": 0.975, "600 K": 1.0}}, "dielectric_response": {"method": "Perturbation theory in r²SCAN+rVV10 by our DFT code, on a shifted 2×2×2 mesh, with the ions' part from the harmonic modes at Γ. One soft mode can dominate that part in a cell.", "known_error": "These weren't themselves checked against measurements. In 356 oxide cells both constants were a median 2% above those of a method in VASP, whose static constant erred by about 25% against measured oxides. That one was 1.6 to 1.8 times too high for five of nine films with much La or Zr, and only 0.4 to 0.6 of the four highest measured constants, those of Nb₂O₅, SrTa₂O₆, LaLuO₃ and a bismuth borate.", "electronic_dielectric_constant": 3.97, "static_dielectric_constant": 16.3, "mean_born_charges_e": {"Al": 2.85, "Hf": 4.79, "O": -2.34, "Y": 3.83, "Zr": 4.79}}, "run_times": ["r²SCAN+rVV10 relaxation, perturbation theory with a field and Allen–Feldman sums in our DFT code (102 atoms): 715 s on 16 vCPUs (AMD EPYC)."]}